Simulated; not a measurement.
{"formula": "ReB4", "space_group": "P6_3/mmc", "property": "the elastic constants, and the bulk, shear and Young's moduli", "method": {"name": "small strains, starting from the crystal as relaxed in MS2", "program": "VASP 6.6.1", "run_in": "MS2", "as_run": ["VASP strained the relaxed crystal, in MS2."], "in_general": "The cell is strained slightly along each independent direction, its atoms are relaxed, and the elastic constants are read from the stresses, in the ground state's own method and magnetic order. The moduli are Hill's means for a dense polycrystal at 0 K. They say how a perfect crystal gives at first, and nothing of when it yields or breaks. Our DFT code, VASP or ABINIT gives the forces and stresses, and our own scripts fit the constants to them. Outside our DFT code they also relax the atoms, and they correct VASP's stress for its cutoff."}, "notes": ["VASP strained the relaxed crystal, in MS2."], "structure": {"cell": {"a": 2.91, "c": 10.796}, "sites": [["Re", "2c", "1/3", "2/3", 0.25], ["B", "4f", "1/3", "2/3", 0.0427], ["B", "4f", "1/3", "2/3", 0.6144]], "relaxed_in": "MS2", "starting_structure": "a guess, made by putting its elements into the structure of WB4 from the Open Quantum Materials Database"}, "values": {"bulk_modulus_in_GPa": 330, "shear_modulus_in_GPa": 210, "Young's_modulus_in_GPa": 519}, "notes_on_the_results": {"notes": ["Elastic constants in GPa (atoms relaxed under strains of about 2%, x along a and y in the plane of a and b): C₁₁ = 604, C₁₂ = 139, C₁₃ = 127, C₃₃ = 1060, C₄₄ = 137.", "A polycrystal, by Hill's mean: bulk modulus 330 GPa, shear modulus 210 GPa, Young's modulus 519 GPa, Poisson's ratio 0.24."]}, "run_times": {"this_calculation": ["The learned potential PET-OMat, finite-difference Hessian to precondition DFT's relaxation, 4 runs (10 atoms): 12 to 13 s each on 4 vCPUs (Intel Xeon), summing to 49 s.", "VASP, MS2 relaxation in a fixed cell for the elastic constants, 2 runs (10 atoms, 2,400 k-points, 3 steps): 2.7 to 3.0 min each on 16 vCPUs (AMD EPYC).", "VASP, MS2 relaxation in a fixed cell for the elastic constants, 2 runs (10 atoms, 2,400 k-points): 5.8 min (4 steps) and 11 min (5 steps) on 32 vCPUs (AMD EPYC).", "Together these used 11 vCPU-hours."]}}